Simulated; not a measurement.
{"formula": "Dy3AgGeS7", "space_group": "P6_3", "property": "point defect", "of": {"defect": "Ge vacancy"}, "method": {"name": "HSE06 supercell at one k-point, with the atoms held where r²SCAN left them after a search in PBEsol, and corrected for its size", "program": "VASP 6.6.1, with our DFT code for the band gap and the permittivities, and pydefect 0.10.1 for the correction"}, "notes": ["Charges from +2 to −4 were calculated, in a supercell of 48 atoms whose images lie 10.0 Å apart. There, at one mean-value k-point, away from Γ, VASP relaxed 46 defect structures with PBEsol, and then, with r²SCAN, the best at each charge that the defect held. A relaxation stops, often at its first step in the second functional, once it is predicted to gain under 4 meV more in the first or 8 meV in the second, and that gain is counted. One that runs out of steps may have up to 50 meV left. The size correction (after Kumagai and Oba) uses a static permittivity of 15.8 to 16.3 by axis.", "At a charge of −2 or above, the vacancy's holes can bond the anions around it in many ways. So further starting structures brought those anions together, or moved one towards the empty site. The most promising new structures, if any, were also relaxed in r²SCAN, and count where it finds them clearly lower. A still lower one isn't ruled out.", "The remaining notes are on the crystal's structure and ground state.", "Dy is calculated as trivalent, with its 4f electrons held in the core, so their moment and levels are left out. Its PAW file is pslibrary's, regenerated with an added f projector that was set by agreement with VASP.", "r²SCAN puts Cu's and Ag's filled d levels too high, so such a compound's gap is typically 0.6 to 1.1 eV too narrow, and can close."], "caution": "Some of these results are doubtful; see the notes after them.", "structure": {"cell": {"a": 9.981, "c": 5.774}, "sites": [["Ag", "2a", 0, 0, 0], ["Dy", "6c", 0.1332, 0.361, 0.3978], ["Ge", "2b", "1/3", "2/3", 0.813], ["S", "2b", "1/3", "2/3", 0.1919], ["S", "6c", 0.107, 0.275, 0.9366], ["S", "6c", 0.1016, 0.5807, 0.6514]], "relaxed_in": "r²SCAN", "starting_structure": "a guess, made by putting other elements into another crystal's structure, and relaxing or resizing it with learned potentials"}, "values": {"host_band_gap_eV": 2.92, "stable_charges": [2, 0, -2, -4], "transition_levels": [{"charges": "+2/0", "above_valence_band_eV": 1.11, "below_conduction_band_eV": 1.82}, {"charges": "0/-2", "above_valence_band_eV": 1.41, "below_conduction_band_eV": 1.51}, {"charges": "-2/-4", "above_valence_band_eV": 1.77, "below_conduction_band_eV": 1.15}]}, "ground_state": {"method": "r²SCAN", "program": "our DFT code", "energy_above_hull_meV_per_atom": 10, "magnetic_order_without_4f_moments": "none"}, "notes_on_the_results": {"notes": ["VASP then ran HSE06 on eight of the defect's structures and on the perfect cell, with the atoms held. Those are the states that were stable in r²SCAN or might become so, and the hybrid hasn't tested any other charge. The valence-band top is the perfect cell's highest level, moved by r²SCAN's step from its k-point to the true top, and the gap of 2.9 eV is HSE06's by our DFT code. The 4f electrons of Dy are held in the core, so any band edge, level or trapping that they would bring is left out.", "As the Fermi level rises through the gap, the defect's charge goes from +2 to 0, then −2, then −4. (+2/0) lies 1.11 eV above the valence-band top and 1.82 eV below the conduction-band bottom. It takes more than one electron at once (negative U), and there the charge +1 lies 0.18 eV higher. (0/−2) lies 1.41 eV above the valence-band top and 1.51 eV below the conduction-band bottom. It takes more than one electron at once (negative U), and there the charge −1 lies 0.52 eV higher. (−2/−4) lies 1.77 eV above the valence-band top and 1.15 eV below the conduction-band bottom. It takes more than one electron at once (negative U), and there the charge −3 lies 0.34 eV higher.", "Counting from the valence-band top, the study from r²SCAN's energies, in the same gap, has (+2/0) at 1.11 eV; (0/−2) at 1.32 eV; (−2/−4) at 1.68 eV.", "At a charge of −4, its 4 nearest S (at first 2.19 to 2.23 Å away) move about 0.1 Å outwards. At a charge of −2, one S atom nearby moves 1.1 Å, and then has 1 S at 2.10 Å, while one other S atom moves 0.6 Å towards the site. At a charge of 0, one S atom nearby moves 1.8 Å, into the empty site, and then has 2 S at 2.08 Å. At a charge of +2, one S atom nearby moves 2.2 Å, into the empty site, and then has 3 S at 2.05 to 2.10 Å.", "At a charge of +2 it has in effect become S on Ge's site beside a vacancy of S. No barrier to that change was calculated, so a plain vacancy may persist, with other levels. Only the nearest neighbours are listed, so longer bonds may be left out.", "HSE06 often makes so wide a gap too narrow, by a few tenths of an eV or, in the widest, by over 2 eV, so levels may lie further from one edge or both than is given, and one just inside the true gap may be missed."], "on_the_method": {"known_error": "This sort of defect wasn't checked systematically, but donors' levels deeper than 0.1 eV were 0.3 eV from measured ones on average, and anion vacancies' 0.5 eV."}}, "run_times": {"this_property": ["Our DFT code, r²SCAN single point (24 atoms, 36 k-points): 14 s on 4 vCPUs (AMD EPYC).", "Our DFT code, HSE06 single point with band energies (24 atoms, 36 k-points, bands at 4 k-points): 11 min on 16 vCPUs (Intel Xeon).", "Our DFT code, r²SCAN single point with band energies (24 atoms, 45 k-points, bands at 4 k-points): 22 s on 4 vCPUs (AMD EPYC).", "Our DFT code, r²SCAN DFPT Γ-point phonons, permittivity and Born charges with their ground state (24 atoms, 45 k-points, 288-point k-mesh for the field's response in a reduced basis): 26 min on 16 vCPUs (Intel Xeon).", "pydefect, finite-size charge corrections, 57 runs: 2 to 4 s each on 4 vCPUs (AMD EPYC), summing to 2.3 min.", "Its runs, timed or not, include those on the perfect crystal, and the semilocal search for the defect's structures."]}}